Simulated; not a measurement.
{"formula": "NaV3O6(SO4)2", "space_group": "R32", "property": "effective masses", "method": {"name": "r²SCAN without spin–orbit coupling or phonons, as the bare bands' conductivity masses, averaged over each edge's carriers at 300 K", "program": "The DFT code and BoltzTraP2 26.3.1"}, "notes": ["A carrier's mass is the harmonic mean over directions.", "The distance to the next band is the least at one k-point, among the states within 0.1 eV of the edge.", "A density-of-states mass gives the effective density of states at 300 K, and can lie under the conductivity mass where a band isn't parabolic.", "Values are capped at 50 mₑ. A heavier mass is only rough, and the interpolation's noise can make it far too light.", "Coordinates of k are in the reciprocal axes of the conventional cell.", "The remaining notes are on the crystal's structure and ground state.", "In our tests on thirteen oxides of pentavalent V, the gap in r²SCAN was from 13% narrower than the measured one to 30% wider, and more often wider."], "caution": "Some of these results are doubtful; see the notes after them.", "structure": {"cell": {"a": 6.954, "c": 17.558}, "sites": [["Na", "3a", 0, 0, 0], ["V", "9e", 0.4522, 0, 0.5], ["S", "6c", 0, 0, 0.3038], ["O", "6c", 0, 0, 0.3844], ["O", "18f", 0.0823, 0.5424, 0.8109], ["O", "18f", 0.1, 0.5444, 0.3942]], "relaxed_in": "r²SCAN", "starting_structure": "a calculated one from the Materials Project"}, "values": {"electron_mass_mₑ": 6.9, "electron_masses_by_direction_mₑ": {"in the ab plane": 5.8, "along c": 12}, "electron_density_of_states_mass_mₑ": 6.2, "effective_density_of_conduction_states_at_300_K_per_cm3": 3.9e+20, "conduction_bottom_at": "zone-boundary point k = (0, 0, 1.5)", "distance_to_the_next_conduction_band_eV": 0.07, "hole_mass_mₑ": 4.2, "hole_masses_by_direction_mₑ": {"in the ab plane": 2.8, "along c": "over 50"}, "hole_density_of_states_mass_mₑ": 13, "effective_density_of_valence_states_at_300_K_per_cm3": 1.2e+21, "valence_top_at": "near k = (0.33, 0.33, 0.5)", "distance_to_the_next_valence_band_eV": 0.37}, "ground_state": {"method": "r²SCAN", "program": "dft", "energy_above_hull_meV_per_atom": 43, "magnetic_order": "none"}, "notes_on_the_results": {"notes": ["Holes, whose edge lies at a point near k = (0.33, 0.33, 0.5): 2.84 mₑ in the ab plane and 400 along c, with a harmonic mean of 4.24. Their density-of-states mass, with all bands and valleys, is 13.0 mₑ. At the edge's own wavevector, the next band lies 0.68 eV lower. Among the states within 0.1 eV of the edge, that vertical distance falls to about 0.37 eV."], "on_the_method": {"known_error": "We have no test on bands as narrow as its electrons' and holes', whose masses depend strongly on the functional, and whose real carriers often hop as small polarons."}}, "run_times": {"this_property": ["r²SCAN single point with band energies (20 atoms, 50 k-points, bands at 32 k-points): 15 s on 4 vCPUs (Intel Xeon).", "r²SCAN single point with band energies, 4 runs (20 atoms, 50 k-points): from 11 s (bands at 197 k-points) to 48 s (bands at 320 k-points) on 16 vCPUs, summing to 2.0 min.", "BoltzTraP2, band interpolation and Boltzmann transport (20 atoms, 5 bands, 444 irreducible k-points): 5 s on 4 vCPUs (Intel Xeon).", "Together these used 33 vCPU-minutes."]}}